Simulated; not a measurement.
{"formula": "Mg3CuSi2", "space_group": "Pnma", "property": "electric field gradients and quadrupole couplings", "method": {"name": "r²SCAN", "program": "dft", "known_error": "In our tests on 74 crystals, 83 quadrupole couplings of various elements lay typically 10% from the measured ones, and within 25% four times in five, though small ones can be far off."}, "notes": ["The gradients are for atoms at rest. Vzz is the tensor's principal value of largest size. A coupling is the size of eQVzz/h, for the isotope's tabulated quadrupole moment Q (Stone, IAEA, INDC(NDS)-0833, 2021). A site's number counts its element's sites in the structure's order."], "caution": "Some of these results are doubtful; see the notes after them.", "values": {"sites": {"Mg1": {"Vzz_1e21_V_per_m2": 0.41, "asymmetry": 0.72, "isotope": "25Mg", "quadrupole_coupling_size_MHz": 1.95, "highest_NQR_line_MHz": 0.541}, "Mg2": {"Vzz_1e21_V_per_m2": -1.81, "asymmetry": 0.85, "isotope": "25Mg", "quadrupole_coupling_size_MHz": 8.69, "highest_NQR_line_MHz": 2.36}, "Mg3": {"Vzz_1e21_V_per_m2": 0.77, "asymmetry": 0.75, "isotope": "25Mg", "quadrupole_coupling_size_MHz": 3.68, "highest_NQR_line_MHz": 1.01}, "Cu": {"Vzz_1e21_V_per_m2": 5.2, "asymmetry": 0.06, "Vzz_axis": "at 83° to its shortest bond (to Si)", "isotope": "63Cu", "quadrupole_coupling_size_MHz": 27.7, "highest_NQR_line_MHz": 13.9}, "Si1": {"Vzz_1e21_V_per_m2": -3.38, "asymmetry": 0.2}, "Si2": {"Vzz_1e21_V_per_m2": 2.83, "asymmetry": 0.11}}}, "structure": {"cell": {"a": 10.379, "b": 3.928, "c": 10.713}, "sites": [["Mg", "4c", 0.0534, 0.25, 0.1145], ["Mg", "4c", 0.2166, 0.25, 0.7937], ["Mg", "4c", 0.3763, 0.25, 0.0488], ["Cu", "4c", 0.1228, 0.25, 0.3629], ["Si", "4c", 0.3069, 0.25, 0.486], ["Si", "4c", 0.4835, 0.25, 0.8073]], "relaxed_in": "r²SCAN", "starting_structure": "a calculated one from the Alexandria database"}, "ground_state": {"method": "r²SCAN", "program": "dft", "energy_above_hull_meV_per_atom": 111, "magnetic_order": "none"}, "notes_on_the_results": {"notes": ["Among the atoms of Cu, Vzz lies along 2 different directions.", "By Löwdin's projections, Cu's d orbitals hold 9.75 electrons, and dxy + dx²−y² − (dxz + dyz)/2 − dz² is −0.07, with z along the axis of Vzz. These counts move charge from anions to cations, so they compare only between sites with like neighbours, and to about 0.03 electron. A positive imbalance makes Vzz more positive, but uneven p orbitals, which aren't counted, often outweigh it.", "At Mg1, Mg2, Mg3, Si1 and Si2, a coarser mesh of k-points may change the gradient by up to a quarter, or by 0.04 × 10²¹ V/m² where it is small.", "Where the asymmetry is near 1, Vzz's sign and axis say little."]}, "run_times": {"this_property": ["r²SCAN single point with electric field gradients, 2 runs (24 atoms): 29 s (224 k-points) and 57 s (450 k-points) on 16 vCPUs (Intel Xeon).", "r²SCAN single point (24 atoms, 224 k-points): 35 s on 16 vCPUs (Intel Xeon).", "Together these used 32 vCPU-minutes."]}}